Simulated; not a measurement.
{"formula": "YAlSi2", "space_group": "P-3m1", "property": "surface energy and work function", "of": {"face": "(0 0 0 1)", "termination": "Al, with Si at 0.69 Å beneath it as cut"}, "method": {"name": "r²SCAN on a slab", "program": "dft", "known_error": "In our r²SCAN tests, work functions were 0.2 eV too low on average and up to 0.7 (37 faces of 16 crystals), and five elements' mean surface energies within 21% of measurement; compounds' are untested."}, "notes": ["The surface stress is rough: in our test on one face of a metal, it went from 0.8 to 1.9 N/m with the mesh and the thickness.", "The cut breaks 13.6 Al–Si (2.55 Å) bonds per nm², besides 20.4 Al–Al (3.01 Å) contacts, for the two new faces together.", "The slab is bare and stoichiometric. A learned potential (PET-OMat) chose its cut and starting positions, from which r²SCAN relaxed it. A reconstruction may have been missed, and no other thickness was tried."], "values": {"surface_energy_J_per_m2": 0.79, "work_function_eV": 4.25, "tensile_surface_stress_averaged_over_directions_N_per_m": 0.7, "outer_atoms_move_out_from_slab_middle_A": {"Al": -0.16}}, "structure": {"cell": {"a": 4.117, "c": 10.719}, "sites": [["Y", "2c", 0, 0, 0.1772], ["Al", "2d", "1/3", "2/3", 0.4136], ["Si", "2d", "1/3", "2/3", 0.0071], ["Si", "2d", "1/3", "2/3", 0.6511]], "relaxed_in": "r²SCAN", "starting_structure": "a calculated one from the Alexandria database", "slab": {"atoms": 8, "thickness_A": 10.7, "surface_cell": {"a": 4.12, "b": 4.12, "gamma": 120.0}}}, "ground_state": {"method": "r²SCAN", "program": "dft", "energy_above_hull_meV_per_atom": 13, "magnetic_order": "none"}, "run_times": {"this_property": ["The learned potential PET-OMat, first guess at the structure, which DFT may not use (8 atoms): 7 s on 4 vCPUs (AMD EPYC).", "The learned potential PET-OMat, screening and relaxations of candidate slabs, 3 runs (at most 112 atoms): from 25 s (1 face) to 3.4 min (13 faces) on 16 vCPUs (AMD EPYC), summing to 4.8 min.", "r²SCAN relaxation in a fixed cell, 2 runs (32 atoms, cell with vacuum): 39 s (27 k-points, 6 steps) and 55 s (36 k-points, 5 steps) on 16 vCPUs (Intel Xeon).", "r²SCAN relaxation in a fixed cell (8 atoms, 81 k-points, cell with vacuum, 4 steps): 10 s on 4 vCPUs (Intel Xeon).", "r²SCAN single point, 5 runs: from 9 s (8 atoms, 1,372 k-points) to 56 s (32 atoms, 70 k-points, cell with vacuum) on 16 vCPUs, summing to 2.8 min.", "r²SCAN single point (8 atoms, 196 k-points, cell with vacuum): 10 s on 4 vCPUs (Intel Xeon).", "Together these used 2.5 vCPU-hours.", "These runs were for 3 cuts of its faces together."]}}